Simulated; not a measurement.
{"property": "XPS core-level shifts at a defect", "host": "4H-SiC", "formula": "SiC", "space_group": "P6_3mc", "defect": "As on a site of Si next to Ge on a site of Si", "symbol": "As_Si–Ge_Si(+1)", "charge": 1, "series": ["Core-level shifts of As in 4H-SiC", "Core-level shifts of Ge in 4H-SiC", "Core-level shifts of the host's atoms around a guest on a site of Si next to Ge on a site of Si in 4H-SiC"], "method": "Every value is calculated by DFT, and not measured, in the plane-wave PAW program VASP 6.6.1. The cell has 160 sites, on a lattice from r²SCAN in our DFT code, with one mean-value k-point, a cutoff of 410 eV, a finer grid for the density than usual and the PAW files As_GW, C, Ge_d_GW and Si_GW. The start is the lowest state of this charge in an earlier search of many sites, shapes and spins, in r²SCAN and HSE06. Its relaxation is in the meta-GGA r²SCAN, as a closed shell. That state's bonds, charges and core levels are used to choose at most three atoms, within 5.5 Å of the defect. On that structure, r²SCAN, the screened hybrid HSE06 and the GGA PBEsol give each one's binding energy as the difference of two total energies (ΔSCF), without and with a whole core hole. Its electron leaves the cell, the valence electrons relax, and the atoms and the other core electrons are held. The hole has no spin, and there is no spin–orbit coupling. Such an energy holds a constant of the PAW file, so only its shift is given, from a reference in the same supercell. Our own code aligns each cell with the perfect one by its far atoms' core levels, and takes out the potential of a charged defect's images, as Kumagai and Oba's point charges (Phys. Rev. B 89, 195205) in the crystal's calculated static permittivity. Bader charges are from critic2, with the smooth valence density summed in the whole density's basins, so they can differ from all-electron ones. The warm-ups start from neutral atoms' density, which in a charged cell draws a harmless warning from VASP's mixer (BRMIX).", "definitions": "A positive shift is to a higher binding energy. It's that between two peaks of one sample, with one Fermi level, in the limit of few defects. A defect that moves the Fermi level also moves all the peaks together, which isn't counted. A charged defect's own potential is counted, with no screening by free carriers or by a nearby defect of the other sign. The initial-state part is from the Kohn–Sham core level in the ground state, and the screening part is the rest, which is negative where the electrons screen the hole better than at the reference. The final state is the one that an SCF with a closed shell reached, and there are no satellites, widths or intensities. Few atoms lie beside a dilute defect, so a shift doesn't show that its peak could be seen. A small v is a vacancy.", "lab_check": "This method missed its lab check, whose mark was a mean miss of 25%. On 36 shifts of a host's atom with one or two known bonds changed, r²SCAN's mean miss was 0.63 eV, or 56% of the measured shifts' mean size (59% in HSE06 and 52% in PBEsol). Of the 34 that were measured at 0.3 eV or more, it gave 33 the right sign and 1 almost no shift, but it gave the smaller shift of Si–H in silicon the wrong sign. All are lines of O, C, Si, Ge or As, so no metal's line was checked, and none was measured at a lone defect in a bulk crystal. They are of the same bond at a surface, at an interface or in a film, where its strain, screening and charge differ. Our shift was too large in 13 of the 14 where our defect was charged (mostly O–H), and too small in 15 of the 22 where it was neutral. On 6 shifts between two forms of a guest, mostly in heavily doped or implanted samples, r²SCAN's mean miss was 2.55 eV (89%), with every sign right. Most of that miss is from two shifts in SiO₂ between forms of opposite charge, which it made about 2.5 times too large.", "known_error": "In our tests in r²SCAN, a cell about twice as large moved 35 shifts at 16 charged defects by a mean 0.02 eV (1.5% of their mean size) and at most 0.08, and 12 shifts at 6 neutral ones by a mean 0.04 eV (6%) and at most 0.15, at a deep defect in silicon. A cutoff of 600 eV with harder PAW files for the light elements moved 20 shifts by a mean 0.01 eV (0.7%). Like atoms' core levels in the perfect cells differ by up to 0.04 eV, and mostly by under 0.01, so a shift of under 0.1 eV means little. Searching 61 defects again, with three times the random moves, found a lower state at 7 of their 183 stable charges (4%).", "notes": ["This PAW file for As freezes the shallow 3d shell that holds the hole, which can put its shifts off, above all beside O or F. "], "lines": [{"line": "As 3d", "atom": "As1", "which": "the defect's own As", "neighbours_in_r²SCAN": "4 C at 1.91 to 1.92 Å", "Bader_charge_in_r²SCAN_e": 1.35, "against": "the line of As_Si(+1) in the same crystal", "shift_eV": {"r²SCAN": -0.02, "HSE06": -0.02, "PBEsol": -0.02}, "agreement_between_methods": "The three methods agree that it's within 0.1 eV of zero. They span 0.00 eV.", "parts_in_r²SCAN_eV": {"initial_state": -0.03, "screening": 0.01}, "alignment_and_images_included_in_r²SCAN_eV": -0.03, "reference_sites_in_r²SCAN": [{"neighbours": "4 C at 1.92 Å", "Bader_charge_e": 1.34}]}, {"line": "Ge 2p", "atom": "Ge2", "which": "the defect's own Ge", "neighbours_in_r²SCAN": "4 C at 1.95 to 1.98 Å", "Bader_charge_in_r²SCAN_e": 1.5, "against": "the line of Ge_Si(0) in the same crystal", "shift_eV": {"r²SCAN": 0.44, "HSE06": 0.45, "PBEsol": 0.43}, "agreement_between_methods": "The three methods agree on the sign. They span 0.02 eV, or 5% of their mean size.", "parts_in_r²SCAN_eV": {"initial_state": 0.44, "screening": 0.0}, "alignment_and_images_included_in_r²SCAN_eV": 0.33, "reference_sites_in_r²SCAN": [{"neighbours": "4 C at 1.96 Å", "Bader_charge_e": 1.49}]}, {"line": "C 1s", "atom": "C3", "which": "the C whose bonds the defect changes most, or one of several such, which is on or near a site of its own, 1.9 Å from the nearest part of the defect", "neighbours_in_r²SCAN": "2 Si at 1.89 Å, 1 As at 1.91 Å and 1 Ge at 1.98 Å", "Bader_charge_in_r²SCAN_e": -2.0, "against": "the line of C on the same kind of site in the perfect crystal", "shift_eV": {"r²SCAN": 1.13, "HSE06": 1.16, "PBEsol": 1.1}, "shift_from_the_mean_line_of_all_its_sites_eV": {"r²SCAN": 1.11, "HSE06": 1.13, "PBEsol": 1.07}, "agreement_between_methods": "The three methods agree on the sign. They span 0.06 eV, or 5% of their mean size.", "parts_in_r²SCAN_eV": {"initial_state": 1.35, "screening": -0.22}, "alignment_and_images_included_in_r²SCAN_eV": 0.31, "reference_sites_in_r²SCAN": [{"is_this_atom's": true, "share": 0.5, "neighbours": "4 Si at 1.88 to 1.90 Å", "Bader_charge_e": -2.77, "shift_from_the_mean_eV": -0.03}, {"share": 0.5, "neighbours": "4 Si at 1.89 Å", "Bader_charge_e": -2.77, "shift_from_the_mean_eV": 0.03}]}], "structure_in_r²SCAN": {"shape": "One As lies on a 4-fold site of Si, with 4 C at 1.91 to 1.92 Å. One Ge lies on a 4-fold site of Si, with 4 C at 1.95 to 1.98 Å. Those two atoms are 3.13 Å apart. The site of Si that holds As is of kind 1 of 2, which has 4 C at 1.88 to 1.89 Å in the perfect crystal. The site of Si that holds Ge is of kind 2 of 2, which has 4 C at 1.89 to 1.90 Å in the perfect crystal.", "largest_force_eV_per_Å": 0.02, "triplet_above_the_closed_shell_at_this_structure_and_k_point_eV": 3.02, "nearest_and_most_shifted_atoms": {"columns": "atom, x, y and z (Å from the defect's middle), Bader charge (e), and initial-state shift (eV; As 3d, C 1s, Ge 2p and Si 2p) from its own site in the perfect crystal, or for one of the defect's own atoms from its reference", "rows": ["As1 0.778 -0.447 1.284 +1.35 -0.03", "Ge2 -0.777 0.448 -1.284 +1.50 +0.44", "C3 -0.799 0.461 0.696 -2.00 +1.35", "C4 0.775 -0.446 3.205 -2.28 +1.19", "C5 0.771 -2.255 0.628 -2.27 +1.23", "C6 2.341 0.462 0.629 -2.27 +1.24", "C7 -0.768 2.290 -1.912 -2.46 +0.45", "C8 -2.370 -0.480 -1.912 -2.46 +0.45", "C9 0.828 -0.476 -1.904 -2.46 +0.59", "Si10 -2.320 -0.450 -3.791 +2.79 +0.22", "Si11 -0.770 2.234 -3.791 +2.79 +0.22", "Si12 0.780 -0.449 -3.793 +2.78 +0.29", "Si13 -2.314 3.124 -1.260 +2.78 +0.23", "Si14 -3.866 0.441 -1.260 +2.77 +0.24", "Si15 -2.320 -2.236 -1.260 +2.77 +0.27", "Si16 0.776 3.126 -1.260 +2.77 +0.28", "Si17 2.315 2.251 1.273 +2.78 +0.43"]}, "references": {"As_Si(+1)": "One As lies on a 4-fold site of Si, with 4 C at 1.92 Å. The site of Si that holds As is of kind 1 of 2, which has 4 C at 1.88 to 1.89 Å in the perfect crystal.", "Ge_Si(0)": "One Ge lies on a 4-fold site of Si, with 4 C at 1.96 Å. The site of Si that holds Ge is of kind 2 of 2, which has 4 C at 1.89 to 1.90 Å in the perfect crystal."}, "primitive_cell_Å": ["3.0779 0.0000 0.0000", "-1.5390 2.6655 0.0000", "0.0000 0.0000 10.0772"], "supercell_matrix": [[0, 4, 0], [2, -1, -1], [-5, -2, 0]], "nearest_image_Å": 12.3}, "run_times": ["r²SCAN relaxation in VASP, with core levels and a triplet's single point, 3 runs (160 atoms): 324 to 468 s each on 16 vCPUs (AMD EPYC).", "r²SCAN relaxation of the perfect cell in VASP, with core levels (160 atoms): 178 s on 16 vCPUs (AMD EPYC).", "r²SCAN single point in VASP, and its Bader charges in critic2, 4 runs (160 atoms): 349 to 429 s each on 16 vCPUs (AMD EPYC, Intel Xeon).", "r²SCAN single points without a core hole and with each, in VASP, from a semilocal warm-up, 4 runs (160 atoms): 279 to 721 s each on 16 vCPUs (AMD EPYC, Intel Xeon).", "HSE06 single point without a core hole, in VASP, from a semilocal warm-up, 4 runs (160 atoms): 427 to 542 s each on 16 vCPUs (AMD EPYC, Intel Xeon).", "HSE06 single point with a core hole, in VASP, from a semilocal warm-up, 7 runs (160 atoms): 405 to 1,026 s each on 16 vCPUs (AMD EPYC, Intel Xeon).", "PBEsol single points without a core hole and with each, in VASP, from a semilocal warm-up, 4 runs (160 atoms): 99 to 386 s each on 16 vCPUs (AMD EPYC, Intel Xeon).", "PBEsol single point without a core hole, in VASP, from a semilocal warm-up (160 atoms): 79 s on 16 vCPUs (AMD EPYC)."]}